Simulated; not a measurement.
{"formula": "Ag3(AsF6)Cl2", "space_group": "C2/m", "property": "electric field gradients and quadrupole couplings", "method": {"name": "r²SCAN", "program": "dft", "known_error": "In our tests on 74 crystals, 83 quadrupole couplings of various elements lay typically 10% from the measured ones, and within 25% four times in five, though small ones can be far off."}, "notes": ["The gradients are for atoms at rest. Vzz is the tensor's principal value of largest size. A coupling is the size of eQVzz/h, for the isotope's tabulated quadrupole moment Q (Stone, IAEA, INDC(NDS)-0833, 2021). A site's number counts its element's sites in the structure's order.", "The remaining notes are on the crystal's structure and ground state.", "r²SCAN puts Cu's and Ag's filled d levels too high, so such a compound's gap is typically 1 to 2 eV too narrow, and can close."], "values": {"sites": {"Ag1": {"Vzz_1e21_V_per_m2": -11.1, "asymmetry": 0.47}, "Ag2": {"Vzz_1e21_V_per_m2": -13.2, "asymmetry": 0.4}, "As": {"Vzz_1e21_V_per_m2": -1.2, "asymmetry": 0.59, "isotope": "75As", "quadrupole_coupling_size_MHz": 9.04, "highest_NQR_line_MHz": 4.77}, "Cl": {"Vzz_1e21_V_per_m2": 7.84, "asymmetry": 0.55, "Vzz_axis": "at 45° to its shortest bond (to Ag)", "isotope": "35Cl", "quadrupole_coupling_size_MHz": 15.5, "highest_NQR_line_MHz": 8.13}, "F1": {"Vzz_1e21_V_per_m2": 19.3, "asymmetry": 0.02}, "F2": {"Vzz_1e21_V_per_m2": 19.3, "asymmetry": 0.12}}}, "structure": {"cell": {"a": 13.465, "b": 6.637, "c": 4.651, "beta": 94.53}, "sites": [["Ag", "2a", 0, 0, 0], ["Ag", "4f", 0.25, 0.25, 0.5], ["As", "2d", 0, 0.5, 0.5], ["Cl", "4i", 0.1842, 0, 0.1413], ["F", "4i", 0.4058, 0, 0.7345], ["F", "8j", 0.0636, 0.3129, 0.7041]], "relaxed_in": "r²SCAN", "starting_structure": "a calculated one from the Alexandria database"}, "ground_state": {"method": "r²SCAN", "program": "dft", "energy_above_hull_meV_per_atom": 1, "magnetic_order": "none"}, "notes_on_the_results": {"notes": ["By Löwdin's projections, Cl's p orbital along the axis of Vzz holds 1.78 electrons, and the two across it 1.89 each on average. These counts move charge from anions to cations, so they compare only between sites with like neighbours, and to about 0.03 electron. In our tests an imbalance of under 0.2 electron followed the gradient poorly."]}, "run_times": {"this_property": ["r²SCAN single point with electric field gradients (12 atoms, 192 k-points): 32 s on 4 vCPUs (Intel Xeon).", "r²SCAN single point (12 atoms, 192 k-points): 37 s on 4 vCPUs (Intel Xeon).", "Together these used 4.6 vCPU-minutes."]}}